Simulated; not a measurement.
{"formula": "YRuIrP2", "space_group": "I-4m2", "property": "orbital make-up of the electronic states", "method": {"name": "r²SCAN, with Löwdin's projections of the states", "program": "our DFT code", "known_error": "In our tests on 61 crystals, our DFT code and VASP agreed within 0.05 eV on a centre and 1 point on a share nine times in ten, but another choice of orbitals often changes a share by 10 to 60% of itself, and typically moves a centre by 0.1 eV, or by 0.3 for an early metal's d and 0.7 for a metal's p."}, "notes": ["Our DFT code projects the states on free atoms' orbitals, made orthogonal by Löwdin's method, and our own script averages over energy, so counts and shares are approximate.", "A shell's centre is the mean energy of the middle 80% of its filled states, over all its element's atoms, and its marks are the means around their 10% and 90% points. Its count includes its share of the bonds, so a formally empty shell has one too.", "Energies are from the Fermi level, and states are counted down to −12 eV, or −17 for Y 4d and P 3p. A shell may have gaps between its marks, so its centre is a mean and needn't be a level. Weight in a distant band can pull a mark far out, and the centre too.", "Densities of states are of both spins, and are converged to about 5%, except beside narrow peaks and in dips. Those at the Fermi level are averaged over about 0.1 eV, so beside a steep edge they take in its tail.", "The rest of the states lies in shells that aren't named, such as most elements' outer s, or in no orbital, as between the atoms. Most metals' empty p shells aren't projected on, so their neighbours' counts and shares take in part of that weight.", "The d shell of Y is wide enough to take in part of the neighbours' states, so its weight in the filled states and at the Fermi level can be too high.", "These states are calculated without spin–orbit coupling, which would split Ir 5d."], "structure": {"cell": {"a": 4.001, "c": 9.678}, "sites": [["Y", "2a", 0, 0, 0], ["Ru", "2c", 0, 0.5, 0.25], ["Ir", "2d", 0, 0.5, 0.75], ["P", "4e", 0, 0, 0.3817]], "relaxed_in": "r²SCAN", "starting_structure": "a calculated one from the Alexandria database"}, "values": {"filled_shells": {"Y 4d": {"electrons_per_atom": 2.2, "centre_eV": -3.58, "lower_mark_eV": null, "upper_mark_eV": -0.5}, "Ru 4d": {"electrons_per_atom": 7.4, "centre_eV": -3.3, "lower_mark_eV": -6.4, "upper_mark_eV": -1.2}, "Ir 5d": {"electrons_per_atom": 8.0, "centre_eV": -4.21, "lower_mark_eV": -7.0, "upper_mark_eV": -1.6}, "P 3p": {"electrons_per_atom": 3.4, "centre_eV": -6.06, "lower_mark_eV": -8.6, "upper_mark_eV": -2.6}}, "states_at_the_fermi_level_per_eV_per_atom": 0.32, "mean_states_per_eV_per_atom_in_ranges_from_the_fermi_level": {"−1.5 to 0 eV": 0.4, "−0.3 to 0 eV": 0.35, "0 to 0.3 eV": 0.31, "0 to 1.5 eV": 0.51}, "shares_at_the_fermi_level_percent": {"Ru 4d": 29, "Y 4d": 24, "P 3p": 18, "Ir 5d": 18, "the rest": 11}, "states_at_the_fermi_level_per_eV_per_atom_of_its_element": {"Y 4d": 0.39, "Ru 4d": 0.47, "Ir 5d": 0.29, "P 3p": 0.14}}, "ground_state": {"method": "r²SCAN", "program": "our DFT code", "energy_above_hull_meV_per_atom": 75, "magnetic_order": "none"}, "notes_on_the_results": {"notes": ["Part of Y 4d lies far down, among the s bands, which pull its lower mark down to −10.1 eV, so that isn't given as a value.", "Within 1.5 eV of the Fermi level the density of states, per eV and atom and averaged over about 0.1 eV, is highest (0.73) at +0.85 eV. Within 1.5 eV of the Fermi level it is lowest (0.31) at +0.15 eV."]}, "run_times": {"this_property": ["Our DFT code, r²SCAN single point with density of states (5 atoms, 10×10×10 k-mesh, 18×18×18 k-mesh for the density of states): 38 s on 4 vCPUs (AMD EPYC)."]}}